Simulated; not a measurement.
{"formula": "Na2Ti3Cl8", "space_group": "C2/m", "property": "magnetic ordering temperature, exchange couplings and magnons", "method": {"name": "r²SCAN+U (U = 1.4 eV on Ti) fit to collinear orders' energies, with a classical Monte Carlo", "program": "The DFT code and UppASD 6.0.2", "known_error": "On oxides and fluorides with a U it was mostly too low, and came within a quarter of the measured ordering temperature for 7 of 9 in our first test but only 1 of 11 in a second, where it gave 0.1 to 2 times the measured one, and it was far too high for a ferromagnetic iodide."}, "notes": ["These values belong to the calculated collinear order, which may well not be the real one, and another order would have others.", "The couplings are from the energies of collinear orders, with the relaxed crystal held. 21 runs were made, in cells of up to 26 atoms. The k-meshes have 18 to 27 points.", "The model leaves out anisotropy, which can hold a collinear order against a small gain.", "The Curie–Weiss temperature is much rougher than an ordering temperature, and can have the wrong sign where couplings compete.", "A coupling's neighbours are the number of such pairs that an atom of its first site has, on average.", "With the same couplings, quantum spins S would have mean-field and Curie–Weiss temperatures (S + 1)/S times as large as these classical ones.", "With a U the couplings and magnons may still be too strong. Classical spins order too low, which can hide that in the temperature.", "An element's sites are numbered as they come in the structure.", "The remaining notes are on the crystal's structure and ground state.", "In our tests on five chlorides and bromides, the gap in r²SCAN with a U was up to 1.5 eV too narrow.", "r²SCAN+U can choose the wrong magnetic order, or give one to a crystal that really has none.", "With a U, an order of the d orbitals can distort a crystal far more than it really does."], "caution": "Some of these results are doubtful; see the notes after them.", "structure": {"cell": {"a": 12.961, "b": 7.519, "c": 7.844, "beta": 123.49}, "sites": [["Na", "4i", 0.3412, 0, 0.5262], ["Ti", "2a", 0, 0, 0], ["Ti", "4e", 0.25, 0.25, 0], ["Cl", "4i", 0.0959, 0, 0.7859], ["Cl", "4i", 0.3994, 0, 0.2211], ["Cl", "8j", 0.1605, 0.2384, 0.2216]], "relaxed_in": "r²SCAN+U (U = 1.4 eV on Ti)", "starting_structure": "a measured one from the Crystallography Open Database"}, "values": {"curie_temperature_K": null, "mean_field_temperature_K": null, "curie_weiss_temperature_K": -98, "model_keeps_the_order": false, "magnon_bandwidth_meV": null, "mean_spins_with_what_they_induce_μB": {"Ti2": 2.0, "Ti1": 2.0}, "chief_couplings": [{"pair": "Ti2–Ti1", "distance_Å": 3.75, "neighbours": 2, "spins": "opposed", "J_meV": -6.55}, {"pair": "Ti2–Ti1", "distance_Å": 6.5, "neighbours": 2, "spins": "opposed", "J_meV": -0.45}, {"pair": "Ti2–Ti2", "distance_Å": 3.76, "neighbours": 2, "spins": "parallel", "J_meV": -6.0}, {"pair": "Ti2–Ti2", "distance_Å": 6.48, "neighbours": 2, "spins": "parallel", "J_meV": -0.53}, {"pair": "Ti2–Ti2", "distance_Å": 7.49, "neighbours": 2, "spins": "parallel", "J_meV": 0.52}, {"pair": "Ti2–Ti2", "distance_Å": 7.52, "neighbours": 2, "spins": "parallel", "J_meV": 0.49}, {"pair": "Ti1–Ti1", "distance_Å": 7.49, "neighbours": 4, "spins": "parallel", "J_meV": 0.51}]}, "ground_state": {"method": "r²SCAN+U", "program": "dft", "energy_above_hull_meV_per_atom": 3, "magnetic_order": "ferrimagnetic", "kind_of_order_is_decided_in_this_method": false}, "notes_on_the_results": {"notes": ["They are fitted to E = −Σ J e·e over pairs of unit vectors, so a positive J favours parallel spins. There are 11 couplings, out to 7.5 Å, which take in those of longer bonds. Of the couplings, 4 are too small to tell from none, and taken as none. The fit misses the energies by 0.14 meV per spin, where those energies span 19 meV per spin. With only 7 of the couplings it misses by 0.40, so the others may be standing in for something else, and the results are rough.", "All of one atom's couplings add up to: Ti2 +2.95, Ti1 +30.1 meV. In such a sum each counts as positive where it favours this order. In the model, parallel spins lie 19 meV per spin above this order, with the structure held.", "Cooled in UppASD, the model ends in a spiral or canted state, 1.9 meV per spin below this order. That gain is 23.8% of the cooled state's energy. In that state the Ti2–Ti1 pairs at 3.75 Å that are opposed in this order have a mean cosine of −0.54, and the Ti2–Ti2 pairs at 3.76 Å that are parallel in this order have a mean cosine of −0.43.", "In a classical Monte Carlo (UppASD) the cooled state orders at 16 K, against 63 K in mean field. Since that state isn't the collinear order that was calculated, neither of its temperatures is given as a value. In one direction its order has next to no stiffness, since its layers or chains are hardly coupled or since couplings cancel, and a lone layer or chain of such spins never quite orders. So the Monte Carlo's figure is only an estimate: the temperature at which the order spreads across the finite sample that was simulated, or across one of its layers. Whether and where the real crystal orders would depend on its anisotropy and on quantum fluctuations, which are left out. In a ferrimagnet the Curie–Weiss temperature describes only the susceptibility far above the transition, and says little about the transition itself.", "The remaining notes are on the crystal's structure and ground state.", "Its volume ends 11% larger than in the measured structure from which it began, which is beyond the usual error.", "The crystal's structure is within 0.1 Å of space group R-3m.", "The crystal's relaxation began in space group R3m with 13 atoms in the primitive cell, and didn't keep that symmetry.", "The magnetic order is undecided, since the lowest states are too close to rank with confidence."]}, "run_times": {"this_property": ["r²SCAN+U single point, 3 runs (13 atoms, 3×3×3 k-mesh, spin-polarised): 16 to 34 s each on 4 vCPUs (AMD EPYC), summing to 75 s.", "r²SCAN+U single point, 18 runs (26 atoms, 18 k-points, spin-polarised): 16 to 42 s each on 16 vCPUs (AMD EPYC), summing to 6.7 min.", "UppASD, classical Heisenberg Monte Carlo temperature scan with the model's ground state (3 spins and 18 couplings per cell, supercells of some thousands of spins): 80 s on 16 vCPUs (AMD EPYC).", "Together these used 2.2 vCPU-hours."]}}